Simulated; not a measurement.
{"formula": "MoTe2", "space_group": "R3m", "property": "point defect", "of": {"defect": "interstitial Mo"}, "method": {"name": "HSE06 supercell at one k-point, with the atoms held where r²SCAN+rVV10 left them after a search in PBEsol, and corrected for its size, with a higher spin's energy counted from its closed shell's by a second code", "program": "VASP 6.6.1, with our DFT code for the band gap and the permittivities, our DFT code for the energy of a higher spin against its closed shell, and pydefect 0.10.1 for the correction", "known_error": "This sort of defect wasn't checked systematically, but donors' levels deeper than 0.1 eV were 0.3 eV from measured ones on average, and anion vacancies' 0.5 eV. None of those checks against measurement had a state whose energy was counted from its closed shell's by a second code, as one is here."}, "notes": ["Charges from +4 to 0 were calculated, in a supercell of 48 atoms whose images lie 10.8 Å apart. There, at one mean-value k-point, away from Γ, VASP relaxed 21 defect structures with PBEsol, and then, with r²SCAN+rVV10, the best at each charge that the defect held. A relaxation stops, often at its first step in the second functional, once it is predicted to gain under 4 meV more in the first or 8 meV in the second, and that gain is counted. One that runs out of steps may have up to 50 meV left. The size correction (after Kumagai and Oba) uses a static permittivity of 9 to 20 by axis.", "The remaining notes are on the crystal's structure and ground state.", "Without spin–orbit coupling, a narrow gap in r²SCAN+rVV10 of a compound of Sb, Te, Hg or Tl can be too wide as well as too narrow."], "caution": "Some of these results are doubtful; see the notes after them.", "values": {"host_band_gap_eV": 1.25, "stable_charges": [2, 1, 0], "further_charges_may_be_stable": true, "transition_levels": [{"charges": "+2/+1", "above_valence_band_eV": 0.46, "below_conduction_band_eV": 0.78}, {"charges": "+1/0", "above_valence_band_eV": null, "below_conduction_band_eV": null}]}, "structure": {"cell": {"a": 3.546, "c": 21.336}, "sites": [["Mo", "3a", 0, 0, 0], ["Te", "3a", 0, 0, 0.2494], ["Te", "3a", 0, 0, 0.4174]], "relaxed_in": "r²SCAN+rVV10", "starting_structure": "a calculated one from the Alexandria database"}, "ground_state": {"method": "r²SCAN+rVV10", "program": "our DFT code", "energy_above_hull_meV_per_atom": 0, "magnetic_order": "none"}, "notes_on_the_results": {"notes": ["VASP then ran HSE06 on five of the defect's structures and on the perfect cell, with the atoms held. Those are the states that were stable in r²SCAN or might become so, and the hybrid hasn't tested any other charge. The valence-band top is the perfect cell's highest level, moved by r²SCAN's step from its k-point to the true top, and the gap of 1.2 eV is HSE06's by our DFT code. These values leave out spin–orbit coupling, which narrows the ground state's gap by 0.02 eV.", "A carrier that is widely spread in r²SCAN isn't shown to be localised in the hybrid. In so small a cell its exchange with itself and the size correction then make its level too deep, so that isn't settled.", "As the Fermi level rises through the gap, the defect's charge goes from +2 to +1, then 0. (+2/+1) lies 0.46 eV above the valence-band top and 0.78 eV below the conduction-band bottom. (+1/0) isn't settled, and came out 1.04 eV above the valence-band top and 0.21 eV below the conduction-band bottom. No negative state was found to be stable in the gap.", "Counting from the valence-band top, the study from r²SCAN+rVV10's energies, in the same gap, has (+2/+1) at 0.39 eV; (+1/0) at 1.13 eV.", "At a charge of +2, with two unpaired electrons and 52% of the atoms' spin on one Mo, it has 6 Te at 2.67 to 2.79 Å. At a charge of +1, with one unpaired electron and 51% of the atoms' spin on one Mo, it has 6 Te at 2.66 to 2.79 Å. At a charge of 0, it has 6 Te at 2.64 to 2.81 Å and 1 Mo at 3.21 Å.", "Where a closed shell's last filled and first empty orbitals lay close in energy and were at least partly localised, our DFT code relaxed it in r²SCAN+rVV10 both without spin and as a triplet. For the charge of +2, where they lay 0.58 eV apart, the triplet was then relaxed in VASP too, and there it lies 0.03 eV lower than the closed shell, and so takes its place. So the spin at +2 is unsure in r²SCAN+rVV10. The same test on that triplet gave a quintet, which lies 0.32 eV higher than the triplet once the spread carriers have moved with the band edges (0.20 eV higher before). For the charge of 0, where they lay 0.36 eV apart, the triplet was then relaxed in VASP too, and there it lies 0.05 eV lower than the closed shell once the spread carriers have moved with the band edges (0.07 eV higher before), and so takes its place. So the spin at 0 is unsure in r²SCAN+rVV10. The same test on that triplet gave a quintet, which lies 0.29 eV higher than the triplet once the spread carriers have moved with the band edges (0.17 eV higher before). Our DFT code then ran HSE06 on both spins, each held at its own structure in r²SCAN+rVV10. The higher spin's energy is VASP's for the closed shell plus our DFT code's difference, and its atoms' spins are our DFT code's, by Hirshfeld's partition. In HSE06 the triplet at +2 is 0.09 eV lower than the closed shell, and takes its place. That is too near for HSE06 to settle the spin. In HSE06 the quintet at +2 is 0.10 eV higher than the closed shell. At the triplet's structure instead, the quintet lies 0.23 eV higher than the closed shell. In HSE06 the triplet at 0 is 0.02 eV higher than the closed shell. That is too near for HSE06 to settle the spin. In HSE06 the quintet at 0 is 0.16 eV higher than the closed shell. At the triplet's structure instead, the quintet lies 0.25 eV higher than the closed shell. No state with opposed spins and no net moment was sought.", "Where Mo has a partly filled d or f shell, its levels are less sure, since its structures and spins are r²SCAN's, and a hybrid too can misplace such a shell. No run was made at a negative charge, since the search stops where PBEsol shows no level of the defect's own for more electrons, so such a state isn't ruled out.", "Each charge's spin was chosen in PBEsol, unless a triplet was run as above, and at a k-point that splits degenerate levels, so a higher one may be the true one. Only its likeliest places were calculated, so a lower one may have been missed. Only the nearest neighbours are listed, so longer bonds may be left out."]}, "run_times": {"this_property": ["Our DFT code, r²SCAN single point, 2 runs (3 atoms): 6 s (196 k-points) and 7 s (578 k-points) on 4 vCPUs (AMD EPYC).", "Our DFT code, r²SCAN single point with band energies, 3 runs (3 atoms): from 7 s (196 k-points, bands at 95 k-points) to 7 s (256 k-points, bands at 4 k-points) on 4 vCPUs (AMD EPYC), summing to 21 s.", "Our DFT code, HSE06 single point with band energies (3 atoms, 256 k-points, bands at 4 k-points): 49 s on 16 vCPUs (AMD EPYC).", "Our DFT code, r²SCAN DFPT Γ-point phonons, permittivity and Born charges with their ground state (3 atoms, 338 k-points, further k-points of its own for the field's response): 42 s on 4 vCPUs (AMD EPYC).", "pydefect, finite-size charge corrections, 30 runs: 1 to 4 s each on 4 vCPUs, summing to 69 s.", "Our DFT code, r²SCAN+rVV10 relaxation of a supercell's atoms, to compare its spins, 8 runs (49 atoms, 1 k-point): from 63 s (1 step) to 13 min (spin-polarised, 3 steps) on 4 vCPUs (Intel Xeon), summing to 42 min.", "Our DFT code, HSE06 single point of a supercell, to compare its spins, 8 runs (49 atoms, 1 k-point): from 76 s to 6.3 min (spin-polarised) on 4 vCPUs (Intel Xeon), summing to 35 min.", "Its runs, timed or not, include those on the perfect crystal, and the semilocal search for the defect's structures."]}}